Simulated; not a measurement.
{"material": "amorphous Sb₁₉Ge₁₆Se₄₃Te₂₂", "nominal_atomic_percent": {"Ge": 16.0, "Sb": 19.0, "Se": 43.0, "Te": 22.0}, "how_its_cells_were_made": "A learned potential (a NEP) cooled 6 melts of about 100 atoms (starting temperature 1200 K) at 0.7 K/ps, under 0.3 GPa, and another, PET-MAD, annealed them. VASP, in r²SCAN+rVV10 without spin, then relaxed each glass's atoms and volume at 0 K. The melts were cooled under a load, which was chosen to bring six trial glasses near their measured densities. So fast a quench leaves more disorder than a real glass has, and the composition may really crystallise or unmix.", "cell": "Number 6 of 6. One cell's values scatter about the glass's.", "atoms_in_the_cell": {"Ge": 16, "Sb": 20, "Se": 44, "Te": 22}, "structure": {"method": "A learned potential's quench, last relaxed in r²SCAN+rVV10 by our DFT code.", "cubic_cell_side_angstrom": 14.854, "positions_angstrom": {"Ge": [[1.74, 8.66, 8.39], [10.54, 9.76, 0.14], [5.66, 6.56, 13.24], [3.91, 9.26, 0.11], [13.34, 14.83, 13.76], [9.08, 5.93, 4.7], [4.6, 3.28, 13.88], [7.36, 14.8, 1.29], [13.06, 13.06, 10.88], [14.7, 8.27, 5.33], [12.7, 2.98, 14.35], [7.62, 4.57, 10.95], [12.15, 9.43, 11.58], [11.81, 7.72, 3.25], [3.54, 5.88, 1.22], [13.16, 7.17, 8.7]], "Sb": [[12.24, 1.56, 3.95], [10.81, 12.79, 2.65], [10.04, 2.24, 11.77], [8.25, 12.49, 13.8], [8.91, 11.61, 9.06], [0.94, 2.5, 6.17], [7.91, 7.7, 8.75], [7.8, 9.86, 5.51], [9.13, 3.12, 2.4], [4.03, 14.75, 5.33], [4.91, 12.51, 2.47], [2.22, 10.72, 11.05], [5.22, 10.54, 8.59], [12.83, 13.84, 6.91], [12.92, 6.2, 13.13], [6.75, 4.35, 6.98], [2.91, 9.55, 3.8], [3.48, 1.94, 9.9], [3.31, 3.12, 3.09], [0.9, 4.94, 9.73]], "Se": [[12.58, 14.82, 9.39], [13.76, 1.94, 12.46], [9.14, 5.46, 7.06], [12.69, 1.57, 6.54], [11.7, 13.39, 12.79], [5.95, 5.18, 9.34], [2.5, 3.88, 0.49], [9.83, 4.29, 10.12], [7.2, 13.55, 3.31], [7.44, 4.42, 3.86], [7.88, 6.46, 12.36], [10.5, 3.74, 13.87], [0.24, 4.91, 12.23], [11.24, 5.36, 3.99], [0.93, 2.29, 9.4], [7.12, 9.9, 10.31], [13.47, 4.84, 8.45], [0.8, 2.63, 3.52], [10.08, 9.93, 12.62], [6.06, 8.21, 6.98], [2.86, 11.32, 14.69], [12.75, 8.41, 6.75], [3.52, 5.71, 3.57], [7.01, 12.18, 7.38], [9.68, 1.18, 4.08], [5.29, 8.92, 13.06], [3.55, 8.46, 9.93], [5.87, 5.91, 0.66], [12.99, 13.91, 3.77], [11.36, 7.57, 10.25], [9.39, 14.58, 0.03], [2.24, 7.59, 0.26], [4.12, 5.13, 12.22], [3.39, 14.72, 2.84], [1.74, 7.28, 6.49], [6.82, 2.2, 1.49], [0.36, 13.43, 14.08], [8.56, 10.82, 0.99], [13.74, 4.88, 0.43], [12.73, 1.07, 0.93], [8.46, 7.98, 3.76], [12.59, 10.99, 9.83], [0.13, 7.93, 9.99], [9.55, 9.2, 7.33]], "Te": [[12.53, 11.09, 1.15], [8.0, 13.94, 10.61], [10.79, 7.27, 0.72], [7.21, 2.31, 12.11], [4.49, 12.46, 10.92], [10.06, 13.26, 6.56], [3.22, 1.28, 12.58], [10.73, 11.05, 4.88], [0.07, 10.83, 4.9], [13.98, 8.91, 13.35], [3.81, 2.82, 6.15], [9.25, 0.74, 8.77], [4.36, 11.57, 5.23], [1.36, 14.53, 6.3], [5.34, 9.25, 2.26], [6.94, 1.55, 7.46], [1.26, 11.07, 2.14], [1.46, 11.23, 8.3], [3.18, 14.09, 8.85], [0.76, 13.57, 11.56], [5.73, 13.68, 14.46], [14.43, 6.87, 3.22]]}}, "density": {"method": "The volume that VASP's r²SCAN+rVV10 gave after the learned potential's quench.", "known_error": "It was about 4% under the measured density in 32 chalcogenide glasses and films.", "g_per_cm3": 5.01}, "thermal_conductivity": {"method": "Calculated by the harmonic theory of Allen and Feldman, in r²SCAN+rVV10 without spin, by our plane-wave PAW DFT code. That relaxed the cell's atoms again at its volume, to 0.003 eV/Å, and found its force constants by perturbation theory, at 300 eV and Γ. They were interpolated to 4×4×4 wavevectors, with the long-ranged forces of the Born charges. A mode's diffusivity sums its couplings to the others by the heat flux, and we gave that sum's delta function a Gaussian's standard deviation of 0.33 meV, which is four spacings of the lower half of the modes. The modes have Bose–Einstein statistics, and the structure is frozen at every temperature. Anharmonicity, the long free paths of sound waves, any electrons' heat and a film's interfaces are left out.", "known_error": "It usually reads low, and it failed its check on changes. For about 35 chalcogenide glasses and films at room temperature, it gave a median of about 0.75 of the measured value, and 0.6 to 1.15 for eight in ten. Most bulk selenides read about 0.7, as did Ge₂Sb₂Te₅, the best-measured film, while one laboratory's films and two Te-rich glasses mostly read high. It followed the changes among bulk Ge–Ga–Se glasses, but among like tellurides it did worse than assuming none. Other temperatures are unchecked, and many such glasses soften or crystallise below 600 K.", "at_300_k_w_per_m_k": 0.144, "along_x_y_and_z_at_300_k_w_per_m_k": [0.114, 0.16, 0.157], "by_temperature_w_per_m_k": {"100 K": 0.132, "150 K": 0.139, "200 K": 0.142, "250 K": 0.143, "300 K": 0.144, "400 K": 0.144, "500 K": 0.145, "600 K": 0.145}}, "dielectric_response": {"method": "Perturbation theory in r²SCAN+rVV10 by our DFT code, on one shifted k-point, with the ions' part from the harmonic modes at Γ. One soft mode can dominate that part in a cell.", "known_error": "These weren't checked against measurements, and defect levels in a quenched cell's gap can inflate them. In 99 chalcogenide cells the electronic constant was a median 6% above that of a method in VASP, and the static one 9%. In this cell, the program warned that the k-points may be too few for this response.", "electronic_dielectric_constant": 9.85, "static_dielectric_constant": 18.5, "mean_born_charges_e": {"Ge": 2.46, "Sb": 3.12, "Se": -1.82, "Te": -0.98}}, "run_times": ["r²SCAN+rVV10 relaxation, perturbation theory with a field and Allen–Feldman sums in our DFT code (102 atoms): 2,785 s on 16 vCPUs (AMD EPYC)."]}